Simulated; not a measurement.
{"formula": "ScSbTe3", "space_group": "Pnma", "property": "band gap under pressure", "method": {"name": "r²SCAN+rVV10, from cells of slightly less and more volume with the shape and atoms relaxed, at 0 K", "program": "dft", "known_error": "In our tests of r²SCAN on nine mostly stiff crystals without moments, the gap's dE/d ln V was on average 1.0 eV from the measured one and its dE/dP 7 meV per GPa, though a soft crystal's error per GPa can be many times that."}, "notes": ["Its molecules, chains or layers are only weakly bound to one another, so the modulus, and any slope per GPa, is rough.", "The slopes leave out spin–orbit coupling, which can change them.", "The remaining notes are on the crystal's structure and ground state.", "Without spin–orbit coupling, a narrow gap in r²SCAN+rVV10 of a compound of Sb, Te, Hg or Tl can be too wide as well as too narrow.", "With spin–orbit coupling a gap in r²SCAN+rVV10 is usually too narrow, so it needn't be nearer the real one than the gap without."], "caution": "Some of these results are doubtful; see the notes after them.", "structure": {"cell": {"a": 10.54, "b": 4.187, "c": 14.708}, "sites": [["Sc", "4c", 0.1518, 0.25, 0.0357], ["Sb", "4c", 0.047, 0.25, 0.6447], ["Te", "4c", 0.1666, 0.25, 0.4688], ["Te", "4c", 0.2885, 0.25, 0.2102], ["Te", "4c", 0.4944, 0.25, 0.6212]], "relaxed_in": "r²SCAN+rVV10", "starting_structure": "a calculated one from the Alexandria database"}, "values": {"gap_slope_with_pressure_meV_per_GPa": -21.9, "gap_slope_with_log_volume_eV": 0.58, "least_direct_gap_slope_with_log_volume_eV": 0.11, "hydrostatic_bulk_modulus_GPa": 26.5}, "ground_state": {"method": "r²SCAN+rVV10", "program": "dft", "energy_above_hull_meV_per_atom": 21, "band_gap_eV": 0.86, "band_gap_with_spin_orbit_eV": 0.7, "magnetic_order": "none"}, "notes_on_the_results": {"notes": ["With 2% less and more volume (steps of 0.02 in ln V), and the shape and atoms relaxed, the pressure changes by +0.58 and −0.48 GPa, which is a bulk modulus of 26.5 GPa. Each 1% of volume changes a by 0.27%, b by 0.19% and c by 0.54%.", "The r²SCAN+rVV10 gap changes by −15 meV when squeezed and by +8 meV when stretched, so dE/d ln V is 0.58 eV and dE/dP is −21.9 meV per GPa. The two sides differ, so that slope is rough.", "The least direct gap changes by −3 meV when squeezed and by +2 meV when stretched, so its dE/d ln V is 0.11 eV and its dE/dP is −4.3 meV per GPa.", "A slope of under 1 eV in the volume is within the method's error, so even its sign is unsure.", "The remaining notes are on the crystal's structure and ground state.", "The ground state's band edges weren't searched for again with spin–orbit coupling, so its gap with that may be too wide."]}, "run_times": {"this_property": ["r²SCAN+rVV10 relaxation in a fixed cell, 8 runs (20 atoms, 60 k-points): from 13 s (1 step) to 52 s (6 steps) on 16 vCPUs (AMD EPYC), summing to 4.4 min.", "r²SCAN+rVV10 single point with band energies, 3 runs (20 atoms, 48 k-points, bands at 52 k-points): 23 to 26 s each on 16 vCPUs (AMD EPYC), summing to 72 s.", "Together these used 90 vCPU-minutes."]}}